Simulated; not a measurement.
{"formula": "Ba2Zn6Ga3", "space_group": "P-62m", "property": "Bader charges", "method": {"name": "r²SCAN, with Bader's analysis of the density", "program": "our DFT code", "known_error": "In our tests on over 100 crystals, our DFT code's and VASP's mean charges of an element differed by 0.01 e in the median, and by about 0.3 e at most, in perchlorates, where our DFT code's match a calculation with all the electrons."}, "notes": ["A Bader charge is not an oxidation state: in a salt it's usually smaller, and in an alloy it also counts how the atoms share the space.", "Our own script averages the atoms' charges, and gives any maximum of the density on a bond between two like atoms of a non-metal or metalloid to those atoms.", "Electrons between the atoms, as in an electride, count as an atom's unless the density has a maximum there."], "structure": {"cell": {"a": 8.075, "c": 4.272}, "sites": [["Ba", "2c", "1/3", "2/3", 0], ["Zn", "3f", 0.1803, 0, 0], ["Zn", "3g", 0.711, 0, 0.5], ["Ga", "3g", 0.3504, 0, 0.5]], "relaxed_in": "r²SCAN", "starting_structure": "a calculated one from the Alexandria database"}, "values": {"mean_charges_e": {"Ba": 1.21, "Zn": -0.14, "Ga": -0.53}, "mean_basin_volumes_Å3": {"Ba": 26.8, "Zn": 19.6, "Ga": 23.3}}, "ground_state": {"method": "r²SCAN", "program": "our DFT code", "energy_above_hull_meV_per_atom": 102, "magnetic_order": "none"}, "run_times": {"this_property": ["Our DFT code, r²SCAN single point with Bader charges (11 atoms, 432 k-points): 59 s on 4 vCPUs (AMD EPYC)."]}}